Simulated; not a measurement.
{"formula": "Ir3Si", "space_group": "I4/mcm", "property": "thermal expansion", "method": {"name": "the quasi-harmonic approximation to first order (Grüneisen's relation), by finite displacements in r²SCAN", "program": "The DFT code for the forces and stresses, with our own scripts for the phonons and their sums", "known_error": "In our test of r²SCAN on 24 metals, mostly elements, the mean coefficient near 300 K was typically 10% from the measured one, and nine in ten were within 27%, while along an axis r²SCAN and PBEsol differed by up to 7 × 10⁻⁶/K in seven metals, and by 17 in a layered one."}, "notes": ["The phonons are frozen waves at 2 special wavevectors, in supercells of up to 32 atoms, with the crystal pulled and pushed by up to 0.8%.", "The modes and the stiffness are kept as at 0 K, so above 300 K a real crystal's coefficient usually rises further than these do.", "The full quasi-harmonic approximation, which lets the crystal soften as it swells, is no surer than the first order. Here the full approximation takes each frequency as a straight line in the strain. In our test on seven cubic crystals, a fifth to a third of its rise over the first-order value came from that simplification.", "In our test, a finer set of wavevectors typically moved the Grüneisen parameter of a group of modes by under 0.1, but by up to 0.4, and its mean frequency by up to 6%.", "The listed modes are at the volume of 0 K, and their Grüneisen parameters are for pressure from all sides. A single mode's is less sure than a group's, above all at a low frequency.", "In a metal the axes are much less sure than their mean.", "Left out are defects, melting and other changes of phase, and any anharmonicity beyond the modes' shift with strain.", "A mean coefficient is over the directions, and at one temperature unless a range is named. The bulk moduli are Reuss's bound. Those at 0 and 300 K are the static lattice's at those temperatures' volumes, so they have only the softening that comes from swelling. The modes are grouped by frequency, and their Grüneisen parameters are weighted by heat capacity. Those, the thermal pressures and any compliances are at the volume of 0 K with zero-point motion, and the mean coefficient is the thermal pressure over three times the modulus there.", "Wavevectors q are in the reciprocal axes of the conventional cell.", "The values leave out spin–orbit coupling."], "values": {"mean_linear_expansion_at_300_K_1e-6_per_K": 7.3, "expansion_by_axis_at_300_K_1e-6_per_K": {"a": 8.3, "b": 8.3, "c": 5.4}, "thermal_pressure_by_axis_at_300_K_MPa_per_K": {"a": 7.1, "b": 7.1, "c": 6.8}, "compliances_at_0_K_per_TPa": {"S11 + S12": 2.04, "S13": -0.89, "S33": 2.63}, "mean_linear_expansion_by_temperature_1e-6_per_K": {"100 K": 4.9, "200 K": 6.8, "300 K": 7.3, "400 K": 7.6, "500 K": 7.7, "700 K": 7.9, "1000 K": 8.0, "1300 K": 8.1}, "mean_linear_expansion_from_300_to_1000_K_1e-6_per_K": 7.8, "fully_quasi_harmonic_expansion_at_300_K_1e-6_per_K": 7.7, "electrons_part_of_expansion_1e-6_per_K": 0.1, "mean_gruneisen_parameter_at_300_K": 2.48, "mean_frequency_by_third_of_the_modes_cm-1": {"lowest": 100, "middle": 160, "highest": 297}, "gruneisen_parameter_by_third_of_the_modes": {"lowest": 2.9, "middle": 2.2, "highest": 2.3}, "part_of_mean_expansion_by_third_of_the_modes_1e-6_per_K": {"lowest": 3.0, "middle": 2.2, "highest": 2.0}, "thermal_pressure_at_300_K_MPa_per_K": 7.0, "zero_point_swelling_percent_of_volume": 0.29, "volume_at_300_K_Å3_per_atom": 13.82, "density_at_300_K_g_per_cm3": 18.17, "static_bulk_modulus_GPa": 323, "bulk_modulus_at_0_K_GPa": 319, "bulk_modulus_at_300_K_GPa": 313, "heat_capacity_at_constant_pressure_at_300_K_J_per_K_mol_atoms": 23.8, "specific_heat_at_300_K_J_per_g_K": 0.157, "electrons_part_of_heat_capacity_J_per_K_mol_atoms": 0.4, "calculated_wavevectors": [{"at": "q = (1/2, 0, 1/2)", "percent_of_zone": 50.0, "modes_as_cm-1_and_gruneisen_parameter": [[66, 3.6], [66, 3.6], [89, 2.0], [89, 2.0], [108, 3.1], [108, 3.1], [134, 2.6], [134, 2.6], [146, 1.8], [146, 1.8], [156, 2.3], [156, 2.3], [164, 2.2], [164, 2.2], [177, 2.27], [177, 2.27], [212, 2.47], [212, 2.47], [253, 2.73], [253, 2.73], [300, 2.25], [300, 2.25], [425, 1.61], [425, 1.61]]}, {"at": "q = (1/2, 0, 0)", "percent_of_zone": 50.0, "modes_as_cm-1_and_gruneisen_parameter": [[54, 8.4], [84, 1.6], [90, 1.9], [92, 2.4], [114, 2.6], [124, 3.1], [125, 1.8], [127, 2.6], [127, 2.1], [138, 2.3], [151, 2.3], [159, 1.6], [168, 2.6], [169, 2.3], [173, 2.38], [182, 2.23], [209, 2.55], [209, 2.37], [253, 2.7], [254, 2.75], [296, 2.32], [302, 2.19], [410, 1.67], [439, 1.54]]}]}, "measured": ["Measured: density 18.52 g/cm³ (SeTl type)."], "structure": {"cell": {"a": 5.244, "c": 7.978}, "sites": [["Ir", "4a", 0, 0, 0.25], ["Ir", "8h", 0.184, 0.684, 0], ["Si", "4b", 0, 0.5, 0.25]], "relaxed_in": "r²SCAN", "starting_structure": "a calculated one from the Materials Project"}, "ground_state": {"method": "r²SCAN", "program": "dft", "energy_above_hull_meV_per_atom": 29, "magnetic_order": "none"}, "notes_on_the_results": {"notes": ["The wavevectors were chosen by the learned potentials PET-OMAD and PET-MAD, which give 6.9 and 10.2 × 10⁻⁶/K for the mean coefficient at 300 K, on structures that the potentials relaxed and DFT didn't. In our tests such a set typically missed a denser one's mean coefficient by 1%, and one time in ten by 4%, and an axis by three times as much.", "No mode at these wavevectors has a negative Grüneisen parameter.", "In DFT the crystal has no imaginary mode at the wavevectors that were calculated for these numbers, near the volume that zero-point motion gives it. The electrons are smeared by 0.25 eV, which can hide an instability that comes from states near the Fermi level. The crystal is stable throughout the zone in the learned potentials PET-OMAD, PET-MAD and PET-OMat, on structures that the potentials relaxed and DFT didn't.", "A separate calculation of its harmonic spectrum, by frozen waves, found no imaginary mode at its own wavevectors."]}, "run_times": {"this_property": ["The learned potential PET-OMAD, relaxation, and quasi-harmonic phonons in supercells (8-atom unit cell): 2.1 min on 4 vCPUs (AMD EPYC).", "The learned potential PET-MAD, relaxation, and quasi-harmonic phonons in supercells (8-atom unit cell): 3.0 min on 4 vCPUs (AMD EPYC).", "The learned potential PET-OMat, relaxation, and quasi-harmonic phonons in supercells (8-atom unit cell): 1.9 min on 4 vCPUs (AMD EPYC).", "r²SCAN single point, 12 runs (8 atoms, 800 k-points): 11 to 18 s each on 4 vCPUs (AMD EPYC), summing to 3.0 min.", "r²SCAN single point, 40 runs: from 12 s (16 atoms, 140 k-points) to 53 s (32 atoms, 80 k-points) on 16 vCPUs (AMD EPYC), summing to 17 min.", "Together these used 5.2 vCPU-hours."]}}